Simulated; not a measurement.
{"formula": "Au2Si", "space_group": "Pna2_1", "property": "band gap", "method": {"name": "HSE06, without phonons or spin–orbit coupling", "program": "dft", "known_error": "In our tests HSE06 closed several narrow gaps, of up to 0.3 eV, and an optical one of 0.75 eV. A zero can also be false where the real crystal has a lower symmetry."}, "values": {"band_gap_eV": 0.0, "band_gap_with_spin_orbit_eV": null}, "structure": {"cell": {"a": 8.32, "b": 5.935, "c": 4.468}, "sites": [["Au", "4a", 0.0953, 0.0893, 0], ["Au", "4a", 0.1026, 0.5474, 0.2276], ["Si", "4a", 0.1511, 0.7288, 0.7393]], "relaxed_in": "r²SCAN", "starting_structure": "a calculated one from the Open Quantum Materials Database"}, "ground_state": {"method": "r²SCAN", "program": "dft", "energy_above_hull_meV_per_atom": 16, "band_gap_eV": 0.0, "band_gap_with_spin_orbit_eV": 0.0, "magnetic_order": "none"}, "notes_on_the_results": {"notes": ["HSE06 with spin–orbit coupling wasn't run, since so plain a metal would have no gap with it either."]}, "run_times": {"this_property": ["HSE06 single point with band energies (12 atoms, 90 k-points, bands at 11 k-points): 82 s on 16 vCPUs (Intel Xeon)."]}}